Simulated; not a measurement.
{"formula": "MnC6O2N6H8", "space_group": "C2/m", "property": "band gap and magnetic moments under pressure", "method": {"name": "r²SCAN+rVV10, from cells of slightly less and more volume with the shape and atoms relaxed, at 0 K", "program": "dft", "known_error": "In our tests of r²SCAN on nine mostly stiff crystals without moments, the gap's dE/d ln V was on average 1.0 eV from the measured one and its dE/dP 7 meV per GPa, though a soft crystal's error per GPa can be many times that, and those tests say nothing of a magnet's slopes."}, "notes": ["The remaining notes are on the crystal's structure and ground state.", "Without a U, the gap in r²SCAN+rVV10 of a compound with moments on an open d shell can be several times too narrow.", "r²SCAN+rVV10 can choose the wrong magnetic order, or give one to a crystal that really has none."], "caution": "Some of these results are doubtful; see the notes after them.", "structure": {"cell": {"a": 12.052, "b": 7.484, "c": 6.427, "beta": 119.76}, "sites": [["Mn", "2a", 0, 0, 0], ["C", "4i", 0.2367, 0, 0.8848], ["C", "8j", 0.0835, 0.3486, 0.3563], ["O", "4i", 0.1918, 0, 0.0532], ["N", "4i", 0.377, 0, 0.5324], ["N", "8j", 0.0536, 0.2063, 0.2729], ["H", "4i", 0.1532, 0, 0.706], ["H", "4i", 0.2632, 0, 0.2182], ["H", "8j", 0.2064, 0.3801, 0.0928]], "relaxed_in": "r²SCAN+rVV10", "starting_structure": "a measured one from the Crystallography Open Database"}, "values": {"gap_slope_with_pressure_meV_per_GPa": null, "gap_slope_with_log_volume_eV": null, "least_direct_gap_slope_with_log_volume_eV": null, "log_moment_slope_with_log_volume": null, "hydrostatic_bulk_modulus_GPa": null}, "ground_state": {"method": "r²SCAN+rVV10", "program": "dft", "energy_above_hull_meV_per_atom": 295, "band_gap_eV": 3.14, "magnetic_order": "antiferromagnetic"}, "notes_on_the_results": {"notes": ["Under pressure the cell has a strain that costs next to nothing, so no slope is given.", "Its elastic constants didn't settle whether the structure is mechanically stable, and these results are for it with its symmetry kept."]}, "run_times": {"this_property": ["r²SCAN+rVV10 relaxation in a fixed cell, 7 runs (46 atoms, 80 k-points, spin-polarised): from 46 s (4 steps) to 2.5 min (13 steps) on 16 vCPUs (AMD EPYC), summing to 12 min."]}}